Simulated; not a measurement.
{"formula": "Hf5MnZn4", "space_group": "P4/mmm", "property": "phonon-limited electrical resistivity", "method": {"name": "Harmonic phonons and their coupling to the electrons by linear response in PBEsol, with spin–orbit coupling, and then the Boltzmann equation, whose result our own script scales to the converged plasma energy", "program": "dft", "known_error": "In our tests on 16 heavy metals it gave 0.6 to 1.3 times the measured resistivities, and typically 0.85 times."}, "notes": ["The mesh of phonons stands for a supercell 13 Å wide. The electrons' smearing of 0.4 eV, with which the phonons were calculated, can hide a weak charge-density wave. For the sums over the Fermi surface, the phonons and their coupling were interpolated onto a much denser mesh.", "The resistivity that is given without an axis is the inverse of the conductivity's mean over directions, the mean free path is a mean too, and the plasma energy a root mean square.", "In our tests on 19 superconductors, which were without spin–orbit coupling, λ in PBEsol missed the value inferred from experiment by a factor of 1.4 on average.", "It's in PBEsol since we don't run r²SCAN's linear response with spin–orbit coupling."], "caution": "Some of these results are doubtful; see the notes after them.", "values": {"resistivity_300K_microohm_cm": 41, "resistivity_by_axis_300K_microohm_cm": {"a": 30, "c": 160}, "resistivity_rise_300K_percent_per_K": 0.36, "resistivity_77K_microohm_cm": 6.9, "resistivity_of_8nm_wire_along_best_of_three_axes_300K_microohm_cm": 61, "current_weighted_mean_free_path_300K_nm": 9.7, "drude_lifetime_300K_fs": 25, "electronic_thermal_conductivity_by_wiedemann_franz_300K_W_per_m_K": 18, "plasma_energy_eV": 2.2, "plasma_energy_by_axis_eV": {"a": 2.5, "c": 1.0}, "root_mean_square_fermi_speed_1e6_m_per_s": 0.32, "states_of_both_spins_at_fermi_level_per_eV_per_atom": 0.29, "electron_phonon_coupling_lambda": 0.18, "transport_electron_phonon_coupling": 0.18, "phonon_energy_below_which_half_of_the_transport_coupling_lies_meV": 14, "phonon_energy_below_which_half_of_the_resistivity_at_77K_lies_meV": 12}, "structure": {"cell": {"a": 3.244, "c": 16.403}, "sites": [["Hf", "1a", 0, 0, 0], ["Hf", "2g", 0, 0, 0.2037], ["Hf", "2g", 0, 0, 0.4089], ["Mn", "1d", 0.5, 0.5, 0.5], ["Zn", "2h", 0.5, 0.5, 0.1014], ["Zn", "2h", 0.5, 0.5, 0.3052]], "relaxed_in": "r²SCAN", "starting_structure": "a calculated one from the Open Quantum Materials Database"}, "ground_state": {"method": "r²SCAN", "program": "dft", "energy_above_hull_meV_per_atom": 19, "magnetic_order": "none"}, "notes_on_the_results": {"notes": ["The values aren't for the structure given, but for the one to which it relaxes again in PBEsol without spin–orbit coupling, where its volume is 2.2% smaller.", "The density of states is averaged over much less than 0.1 eV, and a mean over that range differs from it.", "In μΩ cm, the resistivity is 1207 times the transport coupling, λ_tr, over the square of the plasma energy in eV, times 0.96 for how fully 300 K excites the phonons, and times 0.92 for the rest: the current favours the states that scatter least, and the bands change within kT of the Fermi level. The rise with temperature and the value at 77 K are by Ziman's formula, which at 77 K lay 10 to 80% above the full Boltzmann equation in our tests.", "The wire is a square one along a, the best of three directions at right angles, whose walls scatter every electron diffusely. Wires in other directions may differ: in our two tests on cubic metals, they gave up to 7% more in NiAl, and about twice as much in ReO₃.", "The mean free path isn't scaled to the converged plasma energy, and its convergence with the mesh for the Fermi surface wasn't checked. With an eighth of the points on the mesh for the Fermi surface, the resistivity comes out within 1%, and the wire's differs by under 1%. The full mesh's density of states is within 3% of the converged one. The phonons' own mesh wasn't refined. At q = (0, 0, 0.5), q = (0.5, 0, 0.5) and q = (0.5, 0.5, 0.5) in the reciprocal axes of the cell that is given, where a distortion would double the primitive cell, the phonons are merely interpolated, so an instability there could be missed."]}, "run_times": {"this_property": ["PBEsol single point, 2 runs (10 atoms): 6 s (50 k-points) and 25 s (484 k-points) on 4 vCPUs (Intel Xeon).", "PBEsol relaxation (10 atoms, 256 k-points, 5 steps): 29 s on 4 vCPUs (Intel Xeon).", "PBEsol+SOC DFPT electron–phonon coupling with its ground state, Boltzmann resistivity and Eliashberg equations (10 atoms, 432 k-points, 16-point q-mesh, 8,192-point fine k- and q-mesh): 2.3 h on 60 vCPUs (Intel Xeon).", "Together these used 135 vCPU-hours."]}}